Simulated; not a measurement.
{"formula": "Zn2CrWO6", "space_group": "P2_1/c", "property": "magnetic ground state among collinear orders", "method": {"name": "r²SCAN+U (U = 1 eV on Cr and 3 eV on W)", "program": "dft", "known_error": "On oxides and halides with a U in our tests, it told rightly whether a magnet has a net moment or is an antiferromagnet in 158 of 184, missed measured ordered moments by 0.3 μB on average, and gave an order to 10 of 11 that really have none. Its competing phases and elements may have used any of our builds. Put on one zero, their energies agreed within 0.13 meV per atom in nine of ten, but about one magnetic run in fifty ended in another state."}, "notes": ["The moments are spins alone, and a site's is that within a sphere whose radius is about 0.4 of its atom's shortest bond. That holds only a third to three quarters of a 4d or 5d ion's spin.", "The values with spin–orbit coupling rest on a further run, with no atom moved and the spins started along c. All the others leave it out.", "The gap in r²SCAN+U may be too narrow, but a U on Mo or W can also open a gap in a crystal that is really a metal.", "The magnetic orders were compared without spin–orbit coupling, which is strong on W, and can change which is lowest."], "caution": "Some of these results are doubtful; see the notes after them.", "values": {"magnetic_order": "ferromagnetic", "kind_of_order_is_decided_in_this_method": true, "net_moment_μB_per_formula_unit": 4.0, "magnetisation_T": 0.46, "site_moments_μB": {"Cr": 2.49, "W": 0.47}, "with_spin_orbit": {"sizes_of_spin_moments_μB": {"Cr": 2.49, "W": 0.46}, "net_spin_moment_μB_per_formula_unit": 3.97}, "without_it_on_the_same_k_points": {"sizes_of_spin_moments_μB": {"Cr": 2.49, "W": 0.47}, "net_spin_moment_μB_per_formula_unit": 4.0}, "list_of_orders": [{"order": "parallel spins", "energy_meV_per_magnetic_atom": 0}, {"order": "spins opposed in none of the Cr–W pairs at 3.66 Å, half at 3.79 Å and none of the Cr–Cr pairs at 5.16 Å", "energy_meV_per_magnetic_atom": 2.7}, {"order": "spins opposed in none of the Cr–W pairs at 3.66 Å, all at 3.79 Å and none of the Cr–Cr pairs at 5.16 Å", "energy_meV_per_magnetic_atom": 4.3}, {"order": "spins opposed in all of the Cr–W pairs at 3.66 Å, none at 3.79 Å and none of the Cr–Cr pairs at 5.16 Å", "energy_meV_per_magnetic_atom": 31}, {"order": "Cr opposed to W (spins opposed in all of the Cr–W pairs at 3.66 Å, all at 3.79 Å and none of the Cr–Cr pairs at 5.16 Å)", "energy_meV_per_magnetic_atom": 34}]}, "structure": {"cell": {"a": 5.16, "b": 5.197, "c": 9.121, "beta": 123.89}, "sites": [["Zn", "4e", 0.2408, 0.0281, 0.7513], ["Cr", "2a", 0, 0, 0], ["W", "2d", 0.5, 0, 0.5], ["O", "4e", 0.1366, 0.0867, 0.2509], ["O", "4e", 0.239, 0.6724, 0.0611], ["O", "4e", 0.3937, 0.1761, 0.0667]], "relaxed_in": "r²SCAN+U (U = 1 eV on Cr and 3 eV on W)", "starting_structure": "a calculated one from the Alexandria database"}, "ground_state": {"method": "r²SCAN+U", "program": "dft", "energy_above_hull_meV_per_atom": 102}, "notes_on_the_results": {"notes": ["By their coarse meshes of k-points, the list's energies can be several meV off.", "Another structure of this formula, one from the Materials Project in space group P1, lies 10 meV per atom below the crystal.", "The lowest calculated mixture of competing phases rests on the fitted energy of W, with which that metal's compounds are usually off by 0.1 eV for each of its atoms, and seldom by over 0.3. Alloys and other metal-rich compounds of W are left out in r²SCAN+U, and one of them might lower the mixture.", "This is the lowest state found from 17 collinear starts. The list's distances and energies, per Cr or W atom, are from rougher runs with fewer k-points, on the structure relaxed from parallel spins. With the two compared states relaxed and with the full k-points, the best other state of short period (spins opposed in none of the Cr–W pairs at 3.66 Å, all at 3.79 Å and none of Cr–Cr at 5.16 Å) lies 3.2 meV per Cr or W atom higher. An order that turns over less often, as with two layers up and two down, or unevenly, as with one spin in four, lies closer to parallel spins, at +2.2 meV per Cr or W atom with the full k-points, but isn't counted as the best other state. The gap depends on the magnetic order: on the k-points of the final runs in r²SCAN+U, an order with opposed spins at +3.2 meV per Cr or W atom has a gap about 0.3 eV wider than the given order's. The list leaves out further states, from +8.5 up.", "The electrons with a U may settle in several states, and this is the lowest that a search found in this cell."]}}